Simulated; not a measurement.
{"property": "binding of a point defect to a dislocation", "host": "ZnTe", "host_structure": "zinc-blende", "dislocation": "30° Shockley partial", "burgers_vector": "1/6⟨112⟩, 2.50 Å long", "line": "⟨110⟩", "glide_plane": "{111}", "core": "Zn core", "form": "glide set, unreconstructed", "defect": "Cu in place of Zn", "series": ["Substitutes for Zn, and its vacancy, at the 30° Shockley partial (Zn core) in ZnTe, by defect", "Cu in place of Zn at the dislocations of ZnTe, by dislocation"], "definition": "The defect's energy in the perfect crystal less that at its best place found at the core, each over the same cell without it, so that a positive value means attraction. The defect is defined by the atoms added and removed, and may take any shape. The main value has the Fermi level at the middle of each method's own gap, and on each side the charge that HSE06 makes stable there, among those found. The cores' own bands keep their filling.", "cell": "A periodic cell of 576 atoms, 17.3 Å long along the line, has two straight dislocations of opposite sign, joined by a ribbon of intrinsic stacking fault. Each lies 21 Å from the nearest other, and the cell was strained to cancel its mean stress, except along the line. The two cores are chemically unlike, and can carry opposite charges, which shifts each one's electrostatic potential. One dislocation takes the defect.", "method": "Plane-wave PAW DFT in our DFT code, at 0 K, with no vibrations or spin–orbit coupling. Every run has a cutoff of 330 eV (the middle of its fade, and below the program's default for many elements), with our DFT code's larger frozen core for Te, and Gaussian smearing of 0.01 eV. r²SCAN relaxed the structures, at its own lattice. The values in HSE06 and a dielectric-dependent r²SCAN hybrid (12.7% exact exchange, which is 1/ε∞ in r²SCAN) are single points on those. Each supercell's energy follows our DFT code's search for lower electronic states, magnetic ones included. The reference is a perfect supercell of 576 atoms with the same length along the line. Forces are under 0.02 eV/Å, at the k-point (¼, ¼, ¼). Charged cells have Kumagai and Oba's correction, with r²SCAN's static permittivity (a mean of 10.5), and the two cells are aligned by the potential at the atoms farthest from the cores. A charge counts only where our own test finds its carriers bound to the defect, and not spread through the cell or along a core. A carrier that only a hybrid's own relaxation would trap is missed.", "search": "At the core the learned potential PET-MAD made 56 relaxations, from unlike sites and from random leaps. At each charge of the main search another learned potential relaxed 35 starts. DFT relaxed 21 structures: the lowest of those and some sites picked for their strain or bonding, and at other charges its own lowest and some with a bond opened. The perfect crystal was searched likewise, with 5 in DFT.", "known_errors": "This kind of calculation missed its small check against measurements. In Si, r²SCAN binds neutral O 44% and neutral B 90% more strongly than measured, and neutral Au 53% more weakly, though measurements average over sites. A weaker check of sites, mostly against images of nitride alloys, passed with 9 of 10: in eight cases in GaN, AlN and diamond (four from one experiment) r²SCAN puts the solute on the observed side of the core, as its size alone would, and in GaN it picks the dislocation that gathers more Al, but not the one that gathers more Mg. Binding energies in other hosts, and the charge levels, are unchecked. In 15 repeats, a cell with 1.8 times the atoms changed r²SCAN's binding by 0.025 eV (3%) on average, and by up to 0.08 eV (20%) for a charged dopant in GaAs. In 5, a longer line changed it by 0.016 eV (1%) on average. In 29 random cases, two searches from different seeds, one twice as wide and neither with exchanges of atoms, gave main values within 0.05 eV in 25. For a vacancy and an interstitial in SiC they differed by 0.6 and 0.7 eV (19 and 66%). In 6 cases the energy at some charge differed by over 0.1 eV, so the other charges and the levels are less sure. On 67 bindings in 14 semiconductors, r²SCAN in VASP differed by 0.024 eV (2%) on average, and at most by 0.18 eV (43%), for Cu in InP. That leaves out five in which VASP ended in another spin state, and those in which it gave no value. In 58 tests of r²SCAN, PBEsol and RPBE on small cells, these settings gave forces within 0.5% of those at 600 eV with the default cores.", "doubts": ["A charged defect's binding here includes the electrostatic potential of a charged line, which depends on the distance to the other core, and in a real crystal on its screening."], "charge": {"at_the_core": -1, "in_the_perfect_crystal": -1}, "binding_energy_eV": {"r²SCAN": 0.61, "HSE06": 0.67, "dielectric-dependent r²SCAN hybrid": 0.67}, "agreement": "All find attraction. They span 0.06 eV, or 9% of their mean size.", "by_charge": {"+1": {"r²SCAN at the core": "leaves holes in a band", "r²SCAN in the perfect crystal": "leaves holes in a band"}, "0": {"r²SCAN at the core": "leaves holes in a band", "r²SCAN in the perfect crystal": "4 Te at 2.58 Å, 1.0 μB"}, "−1": {"r²SCAN at the core": "3 Te at 2.49 Å, 0.0 μB", "r²SCAN in the perfect crystal": "4 Te at 2.58 Å, 0.0 μB", "binding_eV": {"r²SCAN": 0.61, "HSE06": 0.67}}, "−2": {"r²SCAN at the core": "3 Te at 2.49 Å, 1.0 μB, but not stable while the clean core is neutral, so the core itself may hold these carriers", "r²SCAN in the perfect crystal": "not calculated"}, "−3": {"r²SCAN at the core": "3 Te at 2.49 Å, 0.0 μB, but not stable while the clean core is neutral, so the core itself may hold these carriers", "r²SCAN in the perfect crystal": "not calculated"}}, "charge_levels": {"about": "Transitions between the charges that count, in eV above the perfect crystal's valence edge, so with no shallow, hydrogen-like ones. HSE06 has only the charges that r²SCAN makes stable, or nearly so, in or near its gap, at the core or in the crystal. The core's are given only within the window in which the clean core stays neutral, as judged by the clean array's bands and by opening or forming a bond to trap two carriers, with like trials of one.", "r²SCAN": {"crystal's_gap": 1.8, "in_the_perfect_crystal": {"0/−1": 0.18}, "window": [0.44, 1.04], "at_the_core": "none found", "binding_eV_with_the_Fermi_level_at_the_window's_ends": [0.61, 0.61]}, "HSE06": {"crystal's_gap": 2.24, "in_the_perfect_crystal": {"0/−1": 0.18}, "window": [0.5, 1.39], "at_the_core": "none found", "binding_eV_with_the_Fermi_level_at_the_window's_ends": [0.67, 0.67]}}, "by_place": {"about": "r²SCAN's binding at each unlike place that it relaxed, with the charge −1 there and in the perfect crystal.", "columns": ["x from the core's middle (Å)", "y", "the clean site's volume (% over the crystal's)", "nearest atoms", "binding (eV)"], "rows": [[0.0, 0.2, 14.9, "3 Te at 2.49 Å", 0.61], [-3.4, -0.1, -1.1, "4 Te at 2.56–2.62 Å", 0.39], [3.4, -0.1, -1.1, "4 Te at 2.57–2.62 Å", 0.38], [-1.3, 3.5, -2.4, "4 Te at 2.54–2.58 Å", 0.33], [-10.7, -10.7, 0.0, "4 Te at 2.57–2.58 Å", 0.01, "between the dislocations"]]}, "structures_in_r²SCAN": {"about": "Of the main states. Atoms are given in Å from the guest, with z along the line, and at the core y normal to {111}. The crystal's nearest neighbours are 2.65 Å apart. A Löwdin charge depends on its basis, and suits only a comparison of the two places.", "clean_core": {"period_ang": 4.32, "in_8.65_ang_of_line": {"rings_of_3_4_5_or_7_atoms": {}, "atoms_without_their_four_usual_neighbours": {"Zn bonded to 3 Te": 2}}, "shortest_and_longest_bonds_ang": {"Zn–Te": [2.56, 2.72]}, "least_and_greatest_bond_angle_deg": [93, 125]}, "at_the_core": {"ang_from_the_core's_middle": 0.2, "side": "level with its middle", "clean_site's_Voronoi_volume_percent_over_the_crystal's": 14.9, "clean_site's_neighbours": {"Te": 3}, "electron's_potential_energy_at_the_clean_site_over_the_far_atoms'_eV": -0.73, "nearest_atoms": "3 Te at 2.49 Å", "ang_off_its_site": 0.01, "host_atoms_that_moved_over_0.3_bonds": 0, "Lowdin_charge_e": 0.53, "moment_added_to_the_cell_muB": 0.0, "charge_correction_eV": 0.07, "atoms": ["Cu 0.00 0.00 0.00", "Te 0.01 2.49 0.05", "Te -2.13 -1.15 0.61", "Te 2.11 -1.17 -0.63", "Zn 3.43 -0.26 1.51", "Zn -3.45 -0.26 -1.53", "Zn -1.26 3.39 -2.03", "Zn 2.45 3.36 -0.20", "Zn -1.26 3.39 2.17", "Zn 0.01 -0.01 -4.26", "Zn -0.02 -0.01 4.26", "Zn -1.95 -3.78 0.83", "Zn 1.96 -3.80 -0.89", "Zn -3.49 -0.25 2.66", "Zn 3.48 -0.26 -2.68", "Te 2.19 -1.19 3.71", "Te -2.20 -1.17 -3.72", "Te -3.67 2.37 -1.87", "Te 3.66 2.37 1.91"]}, "in_the_perfect_crystal": {"nearest_atoms": "4 Te at 2.58 Å", "ang_off_its_site": 0.0, "host_atoms_that_moved_over_0.3_bonds": 0, "Lowdin_charge_e": 0.59, "moment_added_to_the_cell_muB": 0.0, "charge_correction_eV": 0.07, "atoms": ["Cu 0.00 0.00 0.00", "Te 1.21 -0.86 -2.10", "Te 1.21 -0.86 2.10", "Te 0.00 2.58 0.00", "Te -2.43 -0.86 0.00", "Zn 2.44 3.52 0.00", "Zn 3.69 -0.02 -2.17", "Zn 3.69 -0.02 2.17", "Zn 1.25 -3.47 2.17", "Zn 1.25 -3.47 -2.17", "Zn -2.50 -3.47 0.00", "Zn -1.22 3.52 2.11", "Zn -1.22 3.52 -2.11", "Zn 0.03 -0.02 4.28", "Zn -3.72 -0.02 2.11", "Zn -3.72 -0.02 -2.11", "Zn 0.03 -0.02 -4.28"]}}, "run_times": ["r²SCAN relaxation of the host alone in the dipole's cell, with a search for lower electronic states, in our DFT code (576 atoms): 57 s on one H100.", "a search of a defect's sites and shapes, with the learned potential PET-MAD, 2 runs (576 atoms): 147 to 160 s each on 16 vCPUs (Intel Xeon).", "r²SCAN relaxation of the defect in the dipole's cell, with a search for lower electronic states, in our DFT code, 21 runs (576 atoms): 72 to 304 s each on one H100.", "relaxations with a learned potential, and not DFT, 8 runs (576 atoms): 3 to 12 s each on one shared H100.", "r²SCAN relaxation of the host after the guest has left, in the dipole's cell, with a search for lower electronic states, in our DFT code, 4 runs (576 atoms): 71 to 80 s each on one H100.", "HSE06 single point of the defect in the dipole's cell, with a search for lower electronic states, in our DFT code, 3 runs (576 atoms): 166 to 172 s each on one H100.", "HSE06 single point of the host alone in the dipole's cell, with a search for lower electronic states, in our DFT code (576 atoms): 124 s on one H100.", "r²SCAN relaxation of carriers that the clean core traps, in the dipole's cell, with a search for lower electronic states, in our DFT code, 6 runs (576 atoms): 71 to 359 s each on one H100.", "HSE06 single point of carriers that the clean core traps, in the dipole's cell, with a search for lower electronic states, in our DFT code, 3 runs (576 atoms): 129 to 148 s each on one H100.", "dielectric-dependent r²SCAN hybrid single point of the defect in the dipole's cell, with a search for lower electronic states, in our DFT code (576 atoms): 208 s on one H100.", "dielectric-dependent r²SCAN hybrid single point of the host alone in the dipole's cell, with a search for lower electronic states, in our DFT code (576 atoms): 190 s on one H100.", "r²SCAN relaxation of the host alone in the perfect supercell, with a search for lower electronic states, in our DFT code (576 atoms): 49 s on one H100.", "r²SCAN relaxation of the defect in the perfect supercell, with a search for lower electronic states, in our DFT code, 5 runs (576 atoms): 73 to 185 s each on one H100.", "HSE06 single point of the defect in the perfect supercell, with a search for lower electronic states, in our DFT code, 2 runs (576 atoms): 150 to 314 s each on one H100.", "HSE06 single point of the host alone in the perfect supercell, with a search for lower electronic states, in our DFT code (576 atoms): 127 s on one H100.", "dielectric-dependent r²SCAN hybrid single point of the defect in the perfect supercell, with a search for lower electronic states, in our DFT code (576 atoms): 204 s on one H100.", "dielectric-dependent r²SCAN hybrid single point of the host alone in the perfect supercell, with a search for lower electronic states, in our DFT code (576 atoms): 191 s on one H100."]}